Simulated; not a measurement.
{"formula": "Hf2NbPd", "space_group": "P4/mmm", "property": "Bader charges", "method": {"name": "r²SCAN, with Bader's analysis of the density", "program": "our DFT code", "known_error": "In our tests on over 100 crystals, our DFT code's and VASP's mean charges of an element differed by 0.01 e in the median, and by about 0.3 e at most, in perchlorates, where our DFT code's match a calculation with all the electrons."}, "notes": ["A Bader charge is not an oxidation state: in a salt it's usually smaller, and in an alloy it also counts how the atoms share the space.", "Our own script averages the atoms' charges, and gives any maximum of the density on a bond between two like atoms of a non-metal or metalloid to those atoms.", "Electrons between the atoms, as in an electride, count as an atom's unless the density has a maximum there.", "The values leave out spin–orbit coupling."], "structure": {"cell": {"a": 3.335, "c": 6.776}, "sites": [["Hf", "2g", 0, 0, 0.2528], ["Nb", "1c", 0.5, 0.5, 0], ["Pd", "1d", 0.5, 0.5, 0.5]], "relaxed_in": "r²SCAN", "starting_structure": "a calculated one from the Alexandria database"}, "values": {"mean_charges_e": {"Hf": 1.01, "Nb": -0.54, "Pd": -1.48}, "mean_basin_volumes_Å3": {"Hf": 16.1, "Nb": 20.8, "Pd": 22.4}}, "ground_state": {"method": "r²SCAN", "program": "our DFT code", "energy_above_hull_meV_per_atom": 44, "magnetic_order": "none"}, "run_times": {"this_property": ["Our DFT code, r²SCAN single point with Bader charges (4 atoms, 2,744 k-points): 24 s on 4 vCPUs (AMD EPYC)."]}}